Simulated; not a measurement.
{"formula": "CsKTlSb", "space_group": "Amm2", "property": "electric field gradients and quadrupole couplings", "method": {"name": "r²SCAN+rVV10", "program": "dft", "known_error": "In our tests on 74 crystals, 83 quadrupole couplings of various elements lay typically 10% from the measured ones, and within 25% four times in five, though small ones can be far off."}, "notes": ["The gradients are for atoms at rest. Vzz is the tensor's principal value of largest size. A coupling is the size of eQVzz/h, for the isotope's tabulated quadrupole moment Q (Stone, IAEA, INDC(NDS)-0833, 2021).", "Spin–orbit coupling is left out, which can move the gradients at and beside Tl and Sb. In our tests it moved some heavy elements' by next to nothing, and Bi's in Bi₂Se₃ by over half.", "We haven't compared a gradient at Tl with measurement, so the known error doesn't cover it.", "The remaining notes are on the crystal's structure and ground state.", "With spin–orbit coupling a gap in r²SCAN+rVV10 is usually too narrow, so it needn't be nearer the real one than the gap without."], "caution": "The crystal's structure or ground state is in some doubt; see the notes after the results.", "values": {"sites": {"Cs": {"Vzz_1e21_V_per_m2": 12.5, "asymmetry": 0.5, "isotope": "133Cs", "quadrupole_coupling_size_MHz": 1.04, "highest_NQR_line_MHz": 0.217}, "K": {"Vzz_1e21_V_per_m2": 1.63, "asymmetry": 0.41, "isotope": "39K", "quadrupole_coupling_size_MHz": 2.38, "highest_NQR_line_MHz": 1.22}, "Tl": {"Vzz_1e21_V_per_m2": 66.8, "asymmetry": 0.21}, "Sb": {"Vzz_1e21_V_per_m2": 7.8, "asymmetry": 0.14, "Vzz_axis": "along a", "isotope": "121Sb", "quadrupole_coupling_size_MHz": 102, "highest_NQR_line_MHz": 30.6}}}, "structure": {"cell": {"a": 4.621, "b": 5.501, "c": 13.815}, "sites": [["Cs", "2a", 0, 0, 0], ["K", "2b", 0.5, 0, 0.2903], ["Tl", "2b", 0.5, 0, 0.5866], ["Sb", "2a", 0, 0, 0.7215]], "relaxed_in": "r²SCAN+rVV10", "starting_structure": "a calculated one from the Alexandria database"}, "ground_state": {"method": "r²SCAN+rVV10", "program": "dft", "energy_above_hull_meV_per_atom": 53, "magnetic_order": "none"}, "notes_on_the_results": {"notes": ["By Löwdin's projections, Sb's p orbital along the axis of Vzz holds 1.18 electrons, and the two across it 1.35 each on average. These counts move charge from anions to cations, so they compare only between sites with like neighbours, and to about 0.03 electron. In our tests an imbalance of under 0.2 electron followed the gradient poorly.", "The remaining notes are on the crystal's structure and ground state.", "In r²SCAN+rVV10, a gap as narrow as this crystal's is often half the real one, or less."]}, "run_times": {"this_property": ["r²SCAN+rVV10 single point with electric field gradients (4 atoms, 216 k-points): 20 s on 4 vCPUs (Intel Xeon).", "r²SCAN+rVV10 single point (4 atoms, 216 k-points): 38 s on 4 vCPUs (Intel Xeon).", "Together these used 3.9 vCPU-minutes."]}}